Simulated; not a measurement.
{"formula": "CoPd2Te6", "space_group": "P-31m", "property": "relaxed structure and formation energy", "method": {"name": "r²SCAN+rVV10", "program": "dft", "known_error": "On layered crystals in our tests, it missed measured formation enthalpies by 0.08 eV per atom and volumes by 1.9% on average. Its competing phases and elements may have used one too. Put on one zero, their energies agreed within 0.13 meV per atom in nine of ten, but about one magnetic run in fifty ended in another state."}, "notes": ["A learned potential took the relaxation's first steps, and DFT finished it. No distortion of lower symmetry was looked for, except any that an order of spins or orbitals brings, so the crystal may be unstable against one.", "The values with spin–orbit coupling rest on a further run, with no atom moved. All the others leave it out.", "The hull is built from a list of measured and predicted phases of these elements, in the same method. Most of those were relaxed by a learned potential and then loosely by DFT, which in a few left the potential's cell as it was.", "In our tests the cohesive energies of 22 transition metals missed by 0.4 eV per atom on average, and a compound carries its elements' errors in proportion.", "The states at the Fermi level are averaged over about 0.1 eV.", "Our list of phases has no other structure of this formula, so none was compared."], "values": {"formation_energy_eV_per_atom": -0.3, "energy_above_hull_meV_per_atom": 0, "cohesive_energy_eV_per_atom": 3.51, "band_gap_eV": 0.0, "states_at_fermi_level_per_eV_per_atom": 0.34, "unenhanced_sommerfeld_coefficient_mJ_per_K2_per_mol_of_atoms": 0.8, "density_g_per_cm3": 8.04, "volume_Å3_per_atom": 23.81, "magnetic_order": "none", "formation_energy_with_spin_orbit_eV_per_atom": -0.295, "band_gap_with_spin_orbit_eV": 0.0, "states_at_fermi_level_with_spin_orbit_per_eV_per_atom": 0.34, "dimensions_of_bonding": 2, "is_polar": false, "nearest_neighbours_Å": {"Co–Te": 2.55, "Pd–Te": 2.7}, "neighbours": {"Co": "6 Te at 2.55 Å [CoTe₆ octahedron, angles 85 to 95°]", "Pd": "6 Te at 2.70 Å [PdTe₆ octahedron, angles 79 to 98°]", "Te": "1 Co at 2.55 Å and 2 Pd at 2.70 Å"}, "shortest_distances_of_other_pairs_Å": {"Co–Pd": 3.97, "Pd–Pd": 3.97}, "lowest_mixture_of_other_formulas": [{"formula": "PdTe2", "space_group": "P-3m1", "share_of_atoms": 0.667, "formation_energy_eV_per_atom": -0.349, "structure_is_from": "the Materials Project"}, {"formula": "CoTe2", "space_group": "Pnnm", "share_of_atoms": 0.333, "formation_energy_eV_per_atom": -0.192, "structure_is_from": "the Materials Project"}], "energy_above_that_mixture_meV_per_atom": -3}, "structure": {"cell": {"a": 6.883, "c": 5.224}, "sites": [["Co", "1a", 0, 0, 0], ["Pd", "2c", "1/3", "2/3", 0], ["Te", "6k", 0.3166, 0, 0.2549]], "relaxed_in": "r²SCAN+rVV10", "before_relaxation": {"source": "a guess, made by putting other elements into another crystal's structure, and relaxing or resizing it with learned potentials", "space_group": "P-31m", "cell": {"a": 6.917, "c": 5.267}, "sites": [["Co", "1a", 0, 0, 0], ["Pd", "2c", "1/3", "2/3", 0], ["Te", "6k", 0.3143, 0, 0.251]]}}, "notes_on_the_results": {"notes": ["Through its 6 Te, Co shares edges with 6 Pd. Through its 6 Te, Pd shares edges with 3 Co and 3 Pd.", "The strongest bonds, judged by their lengths, form layers, and the shortest contact between those is Te–Te at 3.36 Å.", "The formation energy is relative to ferromagnetic fcc Co (lower in r²SCAN+rVV10 than its usual form), fcc Pd (ferromagnetic in r²SCAN+rVV10, unlike the real metal; the moments lower that metal by about 10 meV per Pd atom) and trigonal Te.", "The relaxed crystal is itself among the listed phases, one built by analogy with a form of Pd₂AuTe₆.", "No lower state came from starting with parallel or opposed spins."]}, "run_times": {"relaxation_and_ground_state": ["The learned potential PET-OMat, first guess at the structure, which DFT may not use (9 atoms): 9 s on 4 vCPUs (AMD EPYC).", "r²SCAN+rVV10 single point, 9 runs (9 atoms): from 11 s (80 k-points, spin-polarised) to 34 s (192 k-points, spin-polarised, light settings) on 4 vCPUs (AMD EPYC), summing to 3.3 min.", "r²SCAN+rVV10 single point, 7 runs (spin-polarised, light settings): from 11 s (9 atoms, 200 k-points) to 44 s (18 atoms, 96 k-points) on 16 vCPUs (AMD EPYC), summing to 3.1 min.", "r²SCAN+rVV10 relaxation, 2 runs (9 atoms): 11 s (490 k-points, 4 steps) and 13 s (252 k-points, 7 steps) on 16 vCPUs (AMD EPYC).", "r²SCAN+rVV10 single point with band energies (9 atoms, 288 k-points, bands at 157 k-points): 12 s on 16 vCPUs (AMD EPYC).", "r²SCAN+rVV10 single point with density of states (9 atoms, 96 k-points, 768-point k-mesh for the density of states): 8 s on 16 vCPUs (AMD EPYC).", "r²SCAN+rVV10+SOC single point with density of states (9 atoms, 96 k-points, 768-point k-mesh for the density of states): 25 s on 16 vCPUs (AMD EPYC).", "Together these used 82 vCPU-minutes."]}}